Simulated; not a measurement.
{"formula": "TlRu(SO4)2", "space_group": "R-3", "property": "altermagnetism and spin splitting", "method": {"name": "r²SCAN", "program": "dft", "known_error": "Its classing of a given order agreed with a second analysis for all 137 antiferromagnets in our tests, so it is as sure as the calculated order and structure."}, "notes": ["These values belong to the calculated collinear order, which may well not be the real one, and another order would have others.", "The values leave out spin–orbit coupling.", "The remaining notes are on the crystal's structure and ground state.", "The magnetic orders were compared without spin–orbit coupling, which is strong on Ru, and can change which is lowest.", "r²SCAN can choose the wrong magnetic order, or give one to a crystal that really has none."], "caution": "The crystal's structure or ground state is in some doubt; see the notes after the results.", "values": {"is_altermagnet": false, "largest_spin_moment_within_a_sphere_μB": 0.64}, "structure": {"cell": {"a": 4.783, "c": 25.207}, "sites": [["Tl", "3a", 0, 0, 0], ["Ru", "3b", 0, 0, 0.5], ["S", "6c", 0, 0, 0.2345], ["O", "6c", 0, 0, 0.2922], ["O", "18f", 0.0162, 0.3027, 0.215]], "relaxed_in": "r²SCAN", "starting_structure": "a calculated one, made by putting other elements into a structure from the Materials Project or the Crystallography Open Database and relaxing it with the learned potential PET-OMat"}, "ground_state": {"method": "r²SCAN", "program": "dft", "energy_above_hull_meV_per_atom": 0, "magnetic_order": "antiferromagnetic", "kind_of_order_is_decided_in_this_method": false}, "notes_on_the_results": {"notes": ["In the calculated order, spins are opposed in 2/3 of the Ru–Ru pairs at 4.78 Å. The real crystal's pattern can be another.", "It isn't an altermagnet, since a translation takes one spin's atoms to the other's, which makes the two spins' bands the same at every k-point. None of the orders that were searched is one.", "The remaining notes are on the crystal's structure and ground state.", "The magnetic order is undecided, since the lowest states are too close to rank with confidence.", "The gap depends on the order: in r²SCAN and on the same k-points, another state, with a net moment of 1.0 μB per formula unit, has a gap that is 0.11 eV narrower.", "Without a U, the gap in r²SCAN of a compound with moments on an open d shell can be several times too narrow."]}}